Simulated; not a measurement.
{"formula": "KDyMgBr6", "space_group": "P-31c", "property": "effective masses", "method": {"name": "r²SCAN+rVV10 without spin–orbit coupling or phonons, as the bare bands' conductivity masses, averaged over each edge's carriers at 300 K", "program": "Our DFT code and BoltzTraP2 26.3.1"}, "notes": ["A carrier's mass is the harmonic mean over directions.", "The distance to the next band is the least at one k-point, among the states within 0.1 eV of the edge.", "Real 4f levels, which are left out, can lie within the gap, and then take the place of a band edge.", "The remaining notes are on the crystal's structure and ground state.", "Dy is calculated as trivalent, with its 4f electrons held in the core, so their moment and levels are left out. Its PAW file is pslibrary's, regenerated with an added f projector that was set by agreement with VASP.", "The gap in r²SCAN+rVV10 is usually too narrow, but the 4f levels that are left out, above all Pr's and Tb's, can really lie inside a wide gap, and make the real one narrower still."], "caution": "Some of these results are doubtful; see the notes after them.", "values": {"electron_mass_mₑ": 2.2, "electron_masses_by_direction_mₑ": {"in the ab plane": 1.7, "along c": 6.5}, "electron_density_of_states_mass_mₑ": 2.3, "effective_density_of_conduction_states_at_300_K_per_cm3": 8.6e+19, "conduction_bottom_at": "Γ", "distance_to_the_next_conduction_band_eV": 0.0, "hole_mass_mₑ": 4.4, "hole_masses_by_direction_mₑ": {"in the ab plane": 8.2, "along c": 2.3}, "hole_density_of_states_mass_mₑ": 9.5, "effective_density_of_valence_states_at_300_K_per_cm3": 7.4e+20, "valence_top_at": "M", "distance_to_the_next_valence_band_eV": 0.0}, "structure": {"cell": {"a": 7.058, "c": 13.838}, "sites": [["K", "2b", 0, 0, 0], ["Dy", "2c", "1/3", "2/3", 0.25], ["Mg", "2d", "2/3", "1/3", 0.25], ["Br", "12i", 0.0119, 0.3756, 0.6363]], "relaxed_in": "r²SCAN+rVV10", "starting_structure": "a calculated one from the Alexandria database"}, "ground_state": {"method": "r²SCAN+rVV10", "program": "our DFT code", "energy_above_hull_meV_per_atom": 23, "magnetic_order_without_4f_moments": "none"}, "notes_on_the_results": {"on_the_method": {"known_error": "We have no test on bands as narrow as its holes', whose masses depend strongly on the functional, and whose real carriers often hop as small polarons."}}, "run_times": {"this_property": ["Our DFT code, r²SCAN+rVV10 single point with band energies, 5 runs (18 atoms, 32 k-points): from 10 s (bands at 17 k-points) to 69 s (bands at 320 k-points) on 16 vCPUs (Intel Xeon), summing to 3.5 min.", "Our DFT code, r²SCAN+rVV10 single point with band energies (18 atoms, 32 k-points, bands at 1 k-point): 18 s on 4 vCPUs (Intel Xeon).", "BoltzTraP2, band interpolation and Boltzmann transport (18 atoms, 17 bands, 340 irreducible k-points): 4 s on 4 vCPUs (Intel Xeon).", "Together these used 58 vCPU-minutes."]}}